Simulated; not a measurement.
{"formula": "C10H14AuF3N5O2P", "space_group": "P-1", "property": "Mössbauer parameters", "of": {"nucleus": "197Au"}, "method": {"name": "r²SCAN+rVV10", "program": "dft", "known_error": "Those of linear gold(I) were 11 to 38% too small, and those of square-planar gold(III) up to 1.9 mm/s off, most of all where the measured one is near zero."}, "notes": ["Spin–orbit coupling is left out, which can move the gradients at and beside Au. In our tests it moved some heavy elements' by next to nothing, and Bi's in Bi₂Se₃ by over half.", "The line was fitted to shifts from −1.47 to +2.45 mm/s, so one outside that range may be further off.", "The remaining notes are on the crystal's structure and ground state.", "In a crystal of molecules, the gap in r²SCAN+rVV10 was typically 35 to 45% narrower than by G₀W₀ in our tests."], "values": {"sites": {"Au": {"isomer_shift_mm_per_s": null, "quadrupole_splitting_mm_per_s": -7.67, "Vzz_1e21_V_per_m2": -72.2, "asymmetry": 0.09, "Vzz_axis": "along its bonds to N and P"}}}, "structure": {"cell": {"a": 6.825, "b": 7.585, "c": 15.252, "alpha": 104.66, "beta": 103.03, "gamma": 93.37}, "sites": [["Au", "2i", 0.234, 0.4045, 0.1802], ["C", "2i", 0.1075, 0.4727, 0.3875], ["C", "2i", 0.1458, 0.0946, 0.2972], ["C", "2i", 0.2252, 0.9276, 0.056], ["C", "2i", 0.2379, 0.6313, 0.0374], ["C", "2i", 0.2576, 0.3428, 0.977], ["C", "2i", 0.2623, 0.6094, 0.9474], ["C", "2i", 0.2754, 0.7649, 0.9142], ["C", "2i", 0.3156, 0.1202, 0.5956], ["C", "2i", 0.3207, 0.1746, 0.7016], ["C", "2i", 0.4997, 0.3511, 0.3839], ["P", "2i", 0.2435, 0.3302, 0.3135], ["O", "2i", 0.307, 0.3412, 0.7351], ["O", "2i", 0.3421, 0.0498, 0.7403], ["N", "2i", 0.2181, 0.7903, 0.0951], ["N", "2i", 0.2365, 0.4617, 0.0548], ["N", "2i", 0.2529, 0.9249, 0.9714], ["N", "2i", 0.274, 0.4262, 0.9112], ["N", "2i", 0.3087, 0.7595, 0.8302], ["H", "2i", -0.0127, 0.067, 0.2584], ["H", "2i", 0.0489, 0.5321, 0.651], ["H", "2i", 0.1112, 0.4255, 0.4497], ["H", "2i", 0.1585, 0.0691, 0.3656], ["H", "2i", 0.1777, 0.6149, 0.4083], ["H", "2i", 0.2065, 0.0619, 0.0982], ["H", "2i", 0.2329, 0.0027, 0.2581], ["H", "2i", 0.2608, 0.196, 0.9673], ["H", "2i", 0.2905, 0.3679, 0.8436], ["H", "2i", 0.3301, 0.8772, 0.8116], ["H", "2i", 0.3338, 0.6397, 0.7895], ["H", "2i", 0.4199, 0.7517, 0.653], ["H", "2i", 0.4223, 0.5124, 0.6043], ["H", "2i", 0.497, 0.3238, 0.4506], ["F", "2i", 0.2068, 0.2253, 0.5485], ["F", "2i", 0.2376, 0.9455, 0.5519], ["F", "2i", 0.5063, 0.142, 0.5847]], "relaxed_in": "r²SCAN+rVV10", "starting_structure": "a measured one from the Crystallography Open Database"}, "ground_state": {"method": "r²SCAN+rVV10", "program": "dft", "energy_above_hull_meV_per_atom": 289, "magnetic_order": "none"}, "notes_on_the_results": {"notes": ["The parameters are for atoms at rest. Velocities are for the γ ray of 77.3 keV. The splitting has the sign of eQVzz, for the ground level's tabulated quadrupole moment Q of +547 mb (Stone, IAEA, INDC(NDS)-0833, 2021).", "At Au the isomer shift comes out as +4.58 mm/s.", "By Löwdin's projections in the DFT code, Au's d orbitals hold 9.63 electrons, and dxy + dx²−y² − (dxz + dyz)/2 − dz² is +0.30, with z along the axis of Vzz. These counts move charge from anions to cations, so they compare only between sites with like neighbours, and to about 0.03 electron. A positive imbalance makes Vzz more positive, but uneven p orbitals, which aren't counted, often outweigh it.", "The isomer shift is against a source in Pt, from the density at the nucleus by a straight line that is fitted to the measured shifts of 12 sites. It misses those by nearly a fifth of their range, so the shift isn't given as a value.", "The remaining notes are on the crystal's structure and ground state.", "Its volume ends 9% smaller than in the measured structure from which it began. The calculation leaves out thermal and zero-point expansion."]}, "run_times": {"this_property": ["r²SCAN+rVV10 single point with electric field gradients (72 atoms, 60 k-points): 71 s on 4 vCPUs (Intel Xeon).", "r²SCAN+rVV10 single point (72 atoms, 60 k-points): 66 s on 16 vCPUs (Intel Xeon).", "Together these used 22 vCPU-minutes."]}}